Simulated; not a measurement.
{"formula": "MgRh3Al2", "space_group": "P4/mmm", "property": "surface energy and work function", "of": {"face": "(1 0 0)", "termination": "half a plane of Rh, with MgAl2 at 1.50 Å beneath it as cut"}, "method": {"name": "r²SCAN on a slab", "program": "dft", "known_error": "In our r²SCAN tests, work functions were 0.2 eV too low on average and up to 0.7 (37 faces of 16 crystals), and five elements' mean surface energies within 21% of measurement; compounds' are untested."}, "notes": ["The surface stress is rough: in our test on one face of a metal, it went from 0.8 to 1.9 N/m with the mesh and the thickness.", "The cut leaves half of one plane on each side, and a face that ends in a whole plane can have very different values.", "The cut breaks 29.3 Rh–Al (2.54 to 2.61 Å), 18.3 Rh–Rh (2.91 to 3.00 Å), 14.6 Mg–Rh (2.68 Å), 7.3 Al–Al (3.00 Å) and 3.7 Mg–Mg (3.00 Å) bonds per nm², for the two new faces together.", "The slab is bare and stoichiometric. A learned potential (PET-OMat) chose its cut and starting positions, from which r²SCAN relaxed it. A reconstruction may have been missed, and no other thickness was tried."], "values": {"surface_energy_J_per_m2": 2.5, "work_function_eV": 3.65, "tensile_surface_stress_averaged_over_directions_N_per_m": 1.2, "outer_atoms_move_out_from_slab_middle_A": {"Rh": {"least": -0.3, "greatest": -0.14}}}, "structure": {"cell": {"a": 2.998, "c": 9.117}, "sites": [["Mg", "1a", 0, 0, 0], ["Rh", "1d", 0.5, 0.5, 0.5], ["Rh", "2h", 0.5, 0.5, 0.1805], ["Al", "2g", 0, 0, 0.3334]], "relaxed_in": "r²SCAN", "starting_structure": "a calculated one from the Open Quantum Materials Database", "slab": {"atoms": 60, "thickness_A": 15.0, "surface_cell": {"a": 3.0, "b": 18.23, "gamma": 90.0}}}, "ground_state": {"method": "r²SCAN", "program": "dft", "energy_above_hull_meV_per_atom": 6, "magnetic_order": "none"}, "notes_on_the_results": {"notes": ["Another cut of this face gives 2.67 J/m², as the mean of its two sides.", "Another cut of this face gives 2.49 J/m².", "The remaining notes are on the crystal's structure and ground state.", "The crystal lies 6 meV per atom above another structure of this formula, one built by analogy with a form of Y₃MgAl₂, in space group P-3m1."]}, "run_times": {"this_property": ["The learned potential PET-OMat, first guess at the structure, which DFT may not use (6 atoms): 13 s on 4 vCPUs (AMD EPYC).", "The learned potential PET-OMat, screening and relaxations of candidate slabs, 3 runs (at most 112 atoms): from 23 s (1 face) to 3.1 min (14 faces) on 16 vCPUs, summing to 4.3 min.", "r²SCAN relaxation in a fixed cell, 5 runs (cell with vacuum): from 14 s (12 atoms, 169 k-points, 4 steps) to 1.7 min (60 atoms, 26 k-points, 4 steps) on 16 vCPUs (Intel Xeon), summing to 4.5 min.", "r²SCAN single point, 4 runs: from 16 s (6 atoms, 2,888 k-points) to 35 s (6 atoms, 2,622 k-points) on 4 vCPUs (Intel Xeon), summing to 1.9 min.", "r²SCAN single point, 5 runs: from 16 s (12 atoms, 1,254 k-points) to 86 s (30 atoms, 114 k-points, cell with vacuum) on 16 vCPUs (Intel Xeon), summing to 5.1 min.", "Together these used 3.9 vCPU-hours.", "These runs were for 5 cuts of its faces together."]}}